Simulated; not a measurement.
{"formula": "Ca5Hg3", "space_group": "I4/mcm", "property": "relaxed structure and formation energy", "method": {"name": "r²SCAN", "program": "our DFT code", "known_error": "On alloys and other crystals with few anions or none in our tests, it missed measured formation enthalpies by 0.05 eV per atom and volumes by 1.5% on average. Its competing phases and elements may have used any of our builds. Put on one zero, their energies agreed within 0.13 meV per atom in nine of ten, but about one magnetic run in fifty ended in another state."}, "notes": ["A learned potential took the relaxation's first steps, and DFT finished it. No distortion of lower symmetry was looked for, except any that an order of spins or orbitals brings, so the crystal may be unstable against one.", "The values with spin–orbit coupling rest on a further run, with no atom moved. All the others leave it out. In our tests on six compounds, our DFT code and VASP differed by 0.01 eV per atom on average in the coupling's effect on the formation energy.", "The hull is built from a list of measured and predicted phases of these elements, in the same method. Most of those were relaxed by a learned potential and then loosely by DFT, which in a few left the potential's cell as it was.", "The states at the Fermi level are averaged over about 0.1 eV.", "A label such as Ca1 counts that element's sites, in the structure's order.", "The formation energy is relative to fcc Ca and solid Hg."], "caution": "Some of these results are doubtful; see the notes after them.", "values": {"formation_energy_eV_per_atom": -0.48, "energy_above_hull_meV_per_atom": 8, "cohesive_energy_eV_per_atom": 1.96, "band_gap_eV": 0.0, "states_at_fermi_level_per_eV_per_atom": 0.8, "unenhanced_sommerfeld_coefficient_mJ_per_K2_per_mol_of_atoms": 1.88, "density_g_per_cm3": 5.43, "volume_Å3_per_atom": 30.68, "magnetic_order": "none", "formation_energy_with_spin_orbit_eV_per_atom": -0.539, "band_gap_with_spin_orbit_eV": 0.0, "states_at_fermi_level_with_spin_orbit_per_eV_per_atom": 0.82, "dimensions_of_bonding": 3, "is_polar": false, "nearest_neighbours_Å": {"Hg–Hg": 3.06, "Ca–Hg": 3.18}, "neighbours": {"Ca1": "6 Hg (4 at 3.20 and 2 at 3.67 Å) and 8 Ca at 3.74 Å", "Ca2": "5 Hg (1 at 3.18, 2 at 3.27 and 2 at 3.41 Å) and 6 Ca at 3.60 to 4.06 Å", "Hg1": "10 Ca (8 at 3.41 and 2 at 3.67 Å)", "Hg2": "1 Hg at 3.06 Å and 8 Ca (2 at 3.18, 2 at 3.20 and 4 at 3.27 Å)"}, "lowest_mixture_of_other_formulas": [{"formula": "Ca3Hg2", "space_group": "P4/mbm", "share_of_atoms": 0.625, "formation_energy_eV_per_atom": -0.512, "structure_is_from": "the Materials Project"}, {"formula": "Ca2Hg", "space_group": "Pnma", "share_of_atoms": 0.375, "formation_energy_eV_per_atom": -0.449, "structure_is_from": "the Materials Project"}], "energy_above_that_mixture_meV_per_atom": 8}, "measured": ["Measured at an unlisted temperature: a = 8.189 Å and c = 14.701 Å (Druska and Böttcher, Zeitschrift für anorganische und allgemeine Chemie 620, 1845, 1994; COD 1527308). The relaxed volume is 0.4% smaller. In the measured cell, the relaxed fractional coordinates put every atom within 0.02 Å of its measured place.", "Measured: formation enthalpy -360 kJ/mol (298 K, Knudsen effusion mass spectrometry).", "Measured: formation enthalpy -360 kJ/mol, or -0.467 eV/atom (298 K, Knudsen effusion mass spectrometry).", "Measured: volume 30.81 Å³/atom (diffraction)."], "structure": {"cell": {"a": 8.181, "c": 14.667}, "sites": [["Ca", "4c", 0, 0, 0], ["Ca", "16l", 0.1659, 0.6659, 0.1469], ["Hg", "4a", 0, 0, 0.25], ["Hg", "8h", 0.3676, 0.8676, 0]], "relaxed_in": "r²SCAN", "before_relaxation": {"source": "a measured one from the Crystallography Open Database", "space_group": "I4/mcm", "cell": {"a": 8.189, "c": 14.701}, "sites": [["Ca", "4c", 0, 0, 0], ["Ca", "16l", 0.1645, 0.6645, 0.1467], ["Hg", "4a", 0, 0, 0.25], ["Hg", "8h", 0.3677, 0.8677, 0]]}}, "notes_on_the_results": {"notes": ["Learned potentials relaxed some other structures of this formula and put them higher, and DFT didn't calculate them, so one may still be lower. The nearest is in space group P6_3/mcm, and is estimated to lie about 5 meV per atom higher.", "The relaxed crystal is itself among the listed phases, one from the Materials Project, and the Materials Project or the COD lists a sample in its space group.", "No lower state came from starting with parallel spins."]}, "run_times": {"relaxation_and_ground_state": ["Our DFT code, r²SCAN single point, 5 runs (16 atoms): from 9 s (75 k-points, light settings) to 1.9 min (75 k-points, spin-polarised, light settings) on 4 vCPUs (Intel Xeon), summing to 4.0 min.", "Our DFT code, r²SCAN relaxation (16 atoms, 75 k-points, 5 steps): 62 s on 4 vCPUs (Intel Xeon).", "Our DFT code, r²SCAN single point with band energies (16 atoms, 5×5×5 k-mesh, bands at 61 k-points): 13 s on 16 vCPUs (AMD EPYC).", "Our DFT code, r²SCAN single point with density of states (16 atoms, 75 k-points, 600-point k-mesh for the density of states): 28 s on 16 vCPUs (AMD EPYC 7R32).", "Our DFT code, r²SCAN+SOC single point with density of states (16 atoms, 75 k-points, 600-point k-mesh for the density of states): 48 s on 16 vCPUs (AMD EPYC).", "Together these used 44 vCPU-minutes."]}}